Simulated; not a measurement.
{"formula": "MoNi8", "space_group": "I4/mmm", "property": "magnetic moments under pressure", "method": {"name": "r²SCAN, from cells of slightly less and more volume with the shape and atoms relaxed, at 0 K", "program": "dft", "known_error": "In our tests of r²SCAN on three strongly magnetic metals, the net moment's fall with pressure was within 12% of the measured one in two of them, but three times too small in YFe₂, and in 29 crystals whose d ln m/d ln V was 1 or more, another meta-GGA found no magnetic order in half, and typically differed by a factor of two in the rest."}, "caution": "The crystal's structure or ground state is in some doubt; see the notes after the results.", "values": {"log_moment_slope_with_log_volume": 3.46, "hydrostatic_bulk_modulus_GPa": 234}, "structure": {"cell": {"a": 7.48, "c": 3.516}, "sites": [["Mo", "2a", 0, 0, 0], ["Ni", "8h", 0.3329, 0.3329, 0], ["Ni", "8i", 0.3346, 0, 0]], "relaxed_in": "r²SCAN", "starting_structure": "a calculated one from the Alexandria database"}, "ground_state": {"method": "r²SCAN", "program": "dft", "energy_above_hull_meV_per_atom": 28, "magnetic_order": "ferromagnetic"}, "notes_on_the_results": {"notes": ["With 2% less and more volume (steps of 0.02 in ln V), and the shape and atoms relaxed, in the same magnetic order, the pressure changes by +4.90 and −4.44 GPa, which is a bulk modulus of 234 GPa. Each 1% of volume changes a by 0.36% and c by 0.29%.", "The integral of the spin density's size, which is 0.27 μB per atom, changes by −6.89% when squeezed and by +6.94% when stretched, so d ln m/d ln V is 3.46. The net moment changes by −0.108 and +0.108 μB per formula unit.", "The remaining notes are on the crystal's structure and ground state.", "DFT often gives a metal weak moments that the real one lacks, so this one's may not be real."]}, "run_times": {"this_property": ["r²SCAN relaxation in a fixed cell, 5 runs (9 atoms, 1,029 k-points, spin-polarised): from 16 s (2 steps) to 24 s (3 steps) on 16 vCPUs (AMD EPYC), summing to 1.7 min."]}}